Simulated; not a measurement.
{"formula": "GaSnF4", "space_group": "C2/m", "property": "relaxed structure and formation energy", "method": {"name": "r²SCAN", "program": "dft", "known_error": "On oxides and halides in our tests, it missed measured formation enthalpies by 0.07 eV per atom and volumes by 1% on average. Its competing phases and elements may have used any of our builds. Put on one zero, their energies agreed within 0.13 meV per atom in nine of ten, but about one magnetic run in fifty ended in another state."}, "notes": ["The values with spin–orbit coupling rest on a further run, with no atom moved. All the others leave it out.", "The hull is built from a list of measured and predicted phases of these elements, in the same method. Most of those were relaxed by a learned potential and then loosely by DFT, which in a few left the potential's cell as it was.", "A label such as F1 counts that element's sites, in the structure's order.", "The formation energy is relative to α-Ga, grey Sn and F₂ molecules.", "Our list of phases has no other structure of this formula, so none was compared.", "The gap of a halide in r²SCAN is typically 25 to 35% too narrow, by our tests."], "structure": {"cell": {"a": 14.558, "b": 4.039, "c": 7.294, "beta": 116.92}, "sites": [["Ga", "4i", 0.0115, 0, 0.1753], ["Sn", "4i", 0.2409, 0, 0.764], ["F", "4i", 0.0876, 0, 0.7271], ["F", "4i", 0.1388, 0, 0.4056], ["F", "4i", 0.2751, 0, 0.1202], ["F", "4i", 0.4887, 0, 0.7911]], "relaxed_in": "r²SCAN", "before_relaxation": {"source": "a calculated one from the Alexandria database", "space_group": "C2/m", "cell": {"a": 14.608, "b": 4.117, "c": 7.366, "beta": 113.97}, "sites": [["Ga", "4i", 0.0195, 0, 0.1777], ["Sn", "4i", 0.2348, 0, 0.7562], ["F", "4i", 0.0778, 0, 0.7126], ["F", "4i", 0.1486, 0, 0.3861], ["F", "4i", 0.2761, 0, 0.1167], ["F", "4i", 0.4739, 0, 0.7862]]}}, "values": {"formation_energy_eV_per_atom": -2.411, "energy_above_hull_meV_per_atom": 126, "cohesive_energy_eV_per_atom": 4.01, "band_gap_eV": 3.74, "gap_is_direct": false, "least_direct_gap_eV": 3.91, "density_g_per_cm3": 4.59, "volume_Å3_per_atom": 15.93, "magnetic_order": "none", "formation_energy_with_spin_orbit_eV_per_atom": -2.404, "band_gap_with_spin_orbit_eV": 3.73, "least_direct_gap_with_spin_orbit_eV": 3.9, "dimensions_of_bonding": 3, "is_polar": false, "nearest_neighbours_Å": {"Ga–F": 1.85, "Sn–F": 2.12}, "neighbours": {"Ga": "4 F (1 at 1.85, 1 at 1.88 and 2 at 2.03 Å) and 1 Ga at 2.42 Å [GaF₄, all to one side, with angles of 85, 87, 106 and 166°]", "Sn": "5 F at 2.12 to 2.41 Å", "F1": "1 Ga at 1.88 Å and 1 Sn at 2.12 Å (Ga–F–Sn 154°)", "F2": "1 Ga at 1.85 Å and 1 Sn at 2.35 Å (Ga–F–Sn 151°)", "F3": "3 Sn (2 at 2.24 and 1 at 2.41 Å)", "F4": "2 Ga at 2.03 Å (166° apart)"}, "shortest_distances_of_other_pairs_Å": {"Sn–Sn": 3.89, "Ga–Sn": 3.89}, "lowest_mixture_of_other_formulas": [{"formula": "GaF3", "space_group": "R-3c", "share_of_atoms": 0.667, "formation_energy_eV_per_atom": -2.903, "structure_is_from": "the Materials Project"}, {"formula": "SnF2", "space_group": "Pbcn", "share_of_atoms": 0.25, "formation_energy_eV_per_atom": -2.406, "structure_is_from": "our own calculations"}, {"formula": "Sn", "share_of_atoms": 0.083}], "energy_above_that_mixture_meV_per_atom": 126}, "notes_on_the_results": {"notes": ["DFT reaches this structure both by itself and after a learned potential has taken the relaxation's first steps. No distortion of lower symmetry was looked for, except any that an order of spins or orbitals brings, so the crystal may be unstable against one.", "Through its 4 F, Ga shares corners with 2 Ga (Ga–F–Ga 166°) and 2 Sn. Through its 5 F, Sn shares edges with 2 Sn, and corners with 2 Ga and 2 Sn (Sn–F–Sn 129°).", "The SnF₂ in the mixture lies 4 meV per atom below a measured form, which is in space group C2/c (COD 1523455).", "No moments survive from a start with parallel spins.", "The band gap is indirect, from a point near k = (0.72, 0.45, −0.4) to the zone-boundary point k = (1, 0, −0.5). The least direct gap lies at the zone-boundary point k = (1, 0, −0.5). Here k is in the reciprocal axes of the conventional cell."]}, "run_times": {"relaxation_and_ground_state": ["The learned potential PET-MAD, first guess at the structure, which DFT may not use (12 atoms): 17 s on 4 vCPUs (AMD EPYC).", "r²SCAN single point, 3 runs (12 atoms): from 7 s (36 k-points) to 13 s (48 k-points, spin-polarised) on 4 vCPUs (AMD EPYC), summing to 31 s.", "r²SCAN relaxation, 3 runs (12 atoms): from 11 s (36 k-points, 7 steps) to 16 s (48 k-points, 9 steps) on 4 vCPUs (AMD EPYC), summing to 41 s.", "r²SCAN relaxation (12 atoms, 200 k-points, 2 steps): 7 s on 16 vCPUs (AMD EPYC).", "r²SCAN single point with band energies (12 atoms, 48 k-points, bands at 106 k-points): 7 s on 16 vCPUs (AMD EPYC).", "r²SCAN single point with band energies, 2 runs (12 atoms, 48 k-points): 8 s (bands at 15 k-points) and 14 s (bands at 60 k-points) on 4 vCPUs (AMD EPYC).", "r²SCAN+SOC single point with band energies (12 atoms, 36 k-points, bands at 10 k-points): 8 s on 16 vCPUs (AMD EPYC).", "Together these used 13 vCPU-minutes."]}}